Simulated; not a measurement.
{"formula": "PdSeO3", "space_group": "Pnma", "property": "electric field gradients and quadrupole couplings", "method": {"name": "r²SCAN", "program": "dft", "known_error": "In our tests on 74 crystals, 83 quadrupole couplings of various elements lay typically 10% from the measured ones, and within 25% four times in five, though small ones can be far off."}, "notes": ["The gradients are for atoms at rest. Vzz is the tensor's principal value of largest size. A coupling is the size of eQVzz/h, for the isotope's tabulated quadrupole moment Q (Stone, IAEA, INDC(NDS)-0833, 2021). A site's number counts its element's sites in the structure's order.", "The remaining notes are on the crystal's structure and ground state.", "In our tests on compounds of Rh, Ir, Pd, Pt or Au with oxygen or a halogen, the gap in r²SCAN was typically 30 to 50% narrower than HSE06's, which may itself be too wide."], "values": {"sites": {"Pd": {"Vzz_1e21_V_per_m2": null}, "Se": {"Vzz_1e21_V_per_m2": -34.6, "asymmetry": 0.02}, "O1": {"Vzz_1e21_V_per_m2": -13.9, "asymmetry": 0.6, "Vzz_axis": "at 84° to its shortest bond (to Se)", "isotope": "17O", "quadrupole_coupling_size_MHz": 8.59, "highest_NQR_line_MHz": 2.43}, "O2": {"Vzz_1e21_V_per_m2": 14.4, "asymmetry": 0.32, "Vzz_axis": "towards a neighbouring Se", "isotope": "17O", "quadrupole_coupling_size_MHz": 8.88, "highest_NQR_line_MHz": 2.61}}}, "structure": {"cell": {"a": 6.716, "b": 7.009, "c": 5.904}, "sites": [["Pd", "4a", 0, 0, 0], ["Se", "4c", 0.0665, 0.25, 0.4632], ["O", "4c", 0.0756, 0.25, 0.154], ["O", "8d", 0.2081, 0.0571, 0.5177]], "relaxed_in": "r²SCAN", "starting_structure": "a calculated one from the Alexandria database"}, "ground_state": {"method": "r²SCAN", "program": "dft", "energy_above_hull_meV_per_atom": 20, "magnetic_order": "none"}, "notes_on_the_results": {"notes": ["In 10²¹ V/m², Vzz comes out as −19.5 (asymmetry 0.28) at Pd. That isn't given as a value, since it's what is left of large parts that cancel, on which our codes have disagreed.", "By Löwdin's projections, O1's p orbital along the axis of Vzz holds 1.86 electrons, and the two across it 1.52 each on average; O2's p orbital along the axis of Vzz holds 1.39 electrons, and the two across it 1.77 each on average. These counts move charge from anions to cations, so they compare only between sites with like neighbours, and to about 0.03 electron. In our tests such counts followed large changes of a gradient, but not always those of about 10%.", "The remaining notes are on the crystal's structure and ground state.", "The crystal lies 20 meV per atom above another structure of this formula, a measured one (COD 4333283) in space group P2_1/m."]}, "run_times": {"this_property": ["r²SCAN single point with electric field gradients (20 atoms, 150 k-points): 26 s on 4 vCPUs (Intel Xeon).", "r²SCAN single point (20 atoms, 150 k-points): 38 s on 4 vCPUs (AMD EPYC).", "Together these used 4.3 vCPU-minutes."]}}